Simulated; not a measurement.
{"formula": "Y2IrInC", "space_group": "P4/mmm", "property": "Bader charges", "method": {"name": "r²SCAN, with Bader's analysis of the density", "program": "our DFT code", "known_error": "In our tests on over 100 crystals, our DFT code's and VASP's mean charges of an element differed by 0.01 e in the median, and by about 0.3 e at most, in perchlorates, where our DFT code's match a calculation with all the electrons."}, "notes": ["A Bader charge is not an oxidation state: in a salt it's usually smaller, and in an alloy it also counts how the atoms share the space.", "Our own script averages the atoms' charges, and gives any maximum of the density on a bond between two like atoms of a non-metal or metalloid to those atoms.", "Electrons between the atoms, as in an electride, count as an atom's unless the density has a maximum there.", "The values leave out spin–orbit coupling."], "values": {"mean_charges_e": {"Y": 1.69, "Ir": -0.85, "In": -1.08, "C": -1.44}, "mean_basin_volumes_Å3": {"Y": 15.6, "Ir": 25.8, "In": 30.7, "C": 12.3}}, "structure": {"cell": {"a": 5.056, "c": 3.91}, "sites": [["Y", "2e", 0, 0.5, 0.5], ["Ir", "1a", 0, 0, 0], ["In", "1c", 0.5, 0.5, 0], ["C", "1b", 0, 0, 0.5]], "relaxed_in": "r²SCAN", "starting_structure": "a calculated one from the Alexandria database"}, "ground_state": {"method": "r²SCAN", "program": "our DFT code", "energy_above_hull_meV_per_atom": 79, "magnetic_order": "none"}, "run_times": {"this_property": ["Our DFT code, r²SCAN single point with Bader charges (5 atoms, 882 k-points): 11 s on 4 vCPUs (Intel Xeon)."]}}